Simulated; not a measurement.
{"film": "Ru", "face": "Ru(0001)", "precursor": "Ru(PF3)5", "co_reactants": ["N2O"], "about": "A calculated cycle of thermal atomic layer deposition (ALD), in growth on one face of the film itself, so it says nothing of nucleation on another material. Its values are calculated, and use a measurement only where they say so. The precursor and the process may never have been tried, and volatility wasn't calculated. * marks an adsorbed species, (g) a gas and (s) a solid. Formulas show which atoms are joined, and no multiple bonds.", "caveat": "In rev-vdW-DF2's tests of this slab with Cl, CO and an adatom, a finer k-mesh than the energies' moved an energy of adsorption by up to 0.01 eV (0.5%), a wider cell (where the site was the same) by 0.01 eV (0.6%), and more held layers by 0.07 eV (3.3%), where the percentages are of those energies' mean size.", "series": ["Thermal ALD on Ru(0001) with N2O, in which the metal's precursor changes", "Thermal ALD on Ru(0001) from Ru(PF3)5, in which the co-reactant changes", "Thermal ALD from Ru(PF3)5 and N2O, in which the film or its face changes"], "conditions": "Ru(PF3)5 at 10 Pa for 2 s, then N2O at 100 Pa for 10 s, each followed by 5 s in vacuum.", "method": {"slab": "The slab was cut from the crystal at rev-vdW-DF2's lattice (a = 2.711, c = 4.276 Å), and is 6.4 Å thick, with its lowest 50% of atoms held.", "dft": "Plane-wave PAW DFT in our DFT code. Each adsorbed fragment and each step was calculated alone on a slab about 11 to 14 Å wide. Learned potentials proposed poses and paths, and rev-vdW-DF2 gave the structures and the adsorbates' harmonic vibrations. r²SCAN+rVV10, optB88-vdW and RPBE are single points on those. optB88-vdW is close kin to rev-vdW-DF2, so their agreement shows little. RPBE has no dispersion, and can leave a molecule unbound on those structures, which acts as a false barrier to its landing, so its kinetics means little for bulky precursors.", "network": "The steps were listed by rule: the loss of each ligand, the scissions of small fragments, chosen transfers of H and of ligands, and the ways to volatile products. A step outside that list may be faster. A metal complex or silane that any of our cycles doses is taken only in the pose in which it lands, even where a step makes it on the face. Some have a form that is lower by 0.2 to about 2 eV, so such a step can be far too slow.", "rates": "Harmonic transition-state theory, on the adsorbates' own modes less a saddle's lowest, with those under 50 cm⁻¹ raised to that, and ideal gases with their full entropy. There's no tunnelling, and equivalent paths count once. Diffusion and a molecule's landing in its adsorbed state are assumed to have no barrier. An atom joins or leaves a solid, with no barrier, as a bare adatom. On a flat face a lone one usually lies well above the solid, so the last ligand may leave more easily at a real step or island. A metal atom can also do so with one of the face's O, as at a kink, and in a further run with one halogen. Either can give etching, which may or may not be real. Where DFT's layers of a compound film's own elements, or of Al or Zn, gather into islands, atoms also pass straight between those and the solids, which can speed etching as well as growth, though a step's values are a lone adatom's. Other atoms first have to leave theirs.", "simulation": "Our own mean-field rate equations, with 15 sites a nm² and nothing fitted to measurements, ran from the clean face for up to 100 cycles. Residues can go on building up for thousands, so even a growth that isn't marked as still changing may later fall, or stop. By-products never return, one with a metal, Si or B but no C or H leaves no faster than its vapour pressure in that functional allows (where it isn't also a reactant, and the calculated solids and 100 Pa of O2 can make it up; RPBE's is often many powers of ten above the others', and can give false etching), and the face keeps its structure. In a cycle, residues stay on top and block the face, and a solid that their chemical potentials favour is only noted. The precursor was also run by itself, on the steps that all its cycles on this face share, and once more with its metal's carbides, nitrides, oxides and phosphides free to grow and one atomic layer of the film within reach. Any carbon of its own can also become graphite, with no barrier, in a third such run, and in no other. In those three its own O, and its N except on a nitride, are crowded as its other fragments are. No other solid has a surface of its own, so the model can miss the growth of an oxide that ends a real window. The cycles ended sooner only where they repeated exactly, or were very slow to integrate. Any others are marked as still changing if their deposit varied by over 5% plus 0.005 atoms a nm² in the last 30, unless they swing. A swing's mean can depend on the time steps. Bare foreign adatoms that are under 1e-20 a site name no solid, unless the face also holds islands of them, or bare carbon chains.", "crowding": "A fragment's binding weakens as in DFT's layers of it, or of one with the same two or more atoms other than H, and steeply beyond the densest, which a small cell can make too sharp for a large ligand. Any other, and NH3, is raised by the layer's spreading pressure times its van der Waals footprint, and if it's volatile by at most its binding. Any attraction in DFT's layers is left out, unless single atoms gather into islands. A gas with a calculated vapour pressure counts as volatile above 1e-4 Pa, a sharp switch that can itself start or stop the growth. Only this cycle's own layers lend their curves, so another cycle on this face may crowd the same fragment differently. A molecule that may lie on top of the layer takes almost no room, so one that evaporates slowly can pile up past a layer. A metal complex's saddle is raised as its reactants are, and any other by the mean of its two sides. There are no hydrogen bonds between unlike species, so NH3 and H2O are hindered too much. In 5678 of our rev-vdW-DF2 calculations of a fragment or a saddle in a layer of another, made after this rule was chosen, the mean rise was 0.52 eV, and 0.80 eV by this rule, whose mean error was 0.50 eV (77% of the rises' mean size). 40% of those layers were of O, CO, Cl or F, and 75% on pure metals. A full layer can jam, since a step's products need their whole size in it, which can give a false lack of growth. Growth can be very sensitive to those sizes: making one residue 7% smaller cut one cycle's a hundredfold, and giving fragments that differ only in H their own sizes, in place of one, moved some onsets by over 200 K, in several functionals alike. The model also assumes that H crowds only H, that bare metal atoms crowd only each other, that a co-reactant's own O, N, halogen, Si, B, Al or Zn species crowd only each other (but for O beside a halide or oxide precursor), and that all the rest crowd each other. In DFT's layers those groups do crowd each other. The assumption stands in for a real layer's defects and for reactions on top of it, so the groups' amounts can add up to more than a real face holds. One further run has a single group."}, "checks_against_measurements": ["This model missed our pass mark against published processes (70% of each outcome right, and temperatures within 50 K, better than guessing their median and 75% in order). So did an earlier version, whose cases guided its changes. It ran at its own doses, on flat faces, and is fitted to no case, but wasn't built blind to any. Growth counted, self-limited or not, at any temperature that the paper tried, unless one foreign solid stayed favoured. The figures are rev-vdW-DF2's. Its new cases are too few for a pass. Of 6 processes that grew the metal, it grew it in 3, but all of those are just old cases with one more dose. In 6 that grew an oxide or a nitride, it grew no metal, but nothing else either. For 7 precursors, its temperatures of decomposition were a mean 219 K from the published ones (42% of the absolute temperature; +162 K with its sign), or 120 K (23%; +40 K) if their carbon can become graphite, against 85 K for guessing their median. Many of the published ones are only upper bounds, and one is disputed. On the old cases, which are no test of the changes, it grew the metal in 19 of the 24 that did (RPBE in 4, and rev-vdW-DF2 in 2 if every adsorbate crowds every other), and wrongly in 3 of the 11 that didn't. It was off by 78 K (16%; +58 K) in 18 lowest reported temperatures of growth, against 47 K for guessing, and by 267 K (50%; +255 K) in 8 of decomposition, or 126 K (24%; +37 K) with graphite, against 86 K. Temperatures outside 50 to 650 °C count as those ends, and without graphite 9 of the 15 precursors didn't decompose below 650 °C. Most of the processes that grew the metal burn the ligands of Ru, Rh or Ir, and none confirms the model's growth from a chloride, or of a silicide or an aluminide.", "Against the tabulated enthalpies of 26 whole reactions of 12 precursors (halides, carbonyls and RuO₄), for each molecule of precursor, the mean absolute error was 1.57 eV (47% of the mean size) in rev-vdW-DF2, 1.59 (47%) in r²SCAN+rVV10, 1.94 (57%) in optB88-vdW and 1.76 (52%) in RPBE. Every one was too far uphill in every method, so the methods' spread doesn't show this error. VASP repeated three of them in all but RPBE, and was a further 0.05 to 0.36 eV uphill (2% to 13% of the error). In rev-vdW-DF2, 93 differences between them of over 0.3 eV (5.1 on average) were 15% off, and 95% had the right sign. So rev-vdW-DF2 missed our pass mark (0.5 eV and 15%). For 3 that burn two precursors' ligands, the mean absolute error was 5.53 eV (8.9% of the mean size) in rev-vdW-DF2, 4.46 (7.1%) in r²SCAN+rVV10, 5.67 (9.1%) in optB88-vdW and 4.88 (7.8%) in RPBE. So rev-vdW-DF2 missed our pass mark (the same).", "Against 15 barriers of small molecules on Ru, Rh, Ir and NiAl, derived from measurements (three are those of functionals that match molecular beams, one of them RPBE), the mean absolute error was 0.41 eV (46% of the mean size) in rev-vdW-DF2, 0.50 (55%) in r²SCAN+rVV10, 0.35 (39%) in optB88-vdW and 0.16 (18%) in RPBE. On average rev-vdW-DF2 put the 7 from the gas 0.56 eV (77%) too low, the 5 splittings on the surface 0.29 eV (31%) too low and the 3 recombinations 0.28 eV (22%) too high. In rev-vdW-DF2, 29 differences between them of over 0.2 eV (0.87 on average) were 58% off, and 86% had the right sign. So rev-vdW-DF2 missed our pass mark (0.2 eV and 25%, with differences under 50% off and 85% right in sign). RPBE met it. Trends between faces are barely tested. No measured case had a halogen, a precursor or a large ligand, or was on Mo or a silicide.", "Against 9 binding energies of H, O and small molecules on Ru, Rh and Ir, derived from measurements, the mean absolute error was 0.33 eV (29% of the mean size) in rev-vdW-DF2, 0.49 (43%) in r²SCAN+rVV10, 0.33 (29%) in optB88-vdW and 0.29 (25%) in RPBE. In rev-vdW-DF2, all of them were too strong. RPBE's error is mostly that of NH₃ and two alkanes, which it binds too weakly or not at all. In rev-vdW-DF2, 7 differences between them of over 0.2 eV (0.61 on average) were 25% off, and 100% had the right sign. So rev-vdW-DF2 missed our pass mark (0.2 eV and 25%, with differences under 50% off and 85% right in sign). Trends between faces are barely tested. No measured case had a halogen, a precursor or a large ligand, or was on Mo or a compound."], "this_network": {"fragments": 26, "steps": {"with a saddle": 22, "with no saddle on their lowest proposed path": 2, "dropped, since a fragment of theirs falls apart by itself": 1}, "layers": 6}, "how_steps_are_given": "Each functional's list is the reaction energy and the barrier (electronic, in eV), and log10 of the rate constant per second at 200, 300 and 400 °C. All are for the bare face, and count from reactants that lie apart, so crowding changes them. A rate is the constant times each reactant's coverage, and a landing's is for one site at its dose's pressure. The bonds and the prefactor are rev-vdW-DF2's, and the prefactor goes with the electronic barrier at 300 °C. The lists of fastest steps rank only scissions, chosen transfers and desorption, and not additions or most other reverse steps, which may be faster.", "cycle": {"simulation": "rev-vdW-DF2's at 400 °C", "outcome": "no growth of Ru, with solid RuO2 favoured", "route": "A closed route for one unit of film, which doesn't run at any useful rate. It's pieced together from the commonest steps in any of that simulation's cycles, with a preference for taking up a co-reactant and for ordinary by-products.", "net": {"reaction": "Ru(PF3)5(g) + 5 N2O(g) → Ru(s) + 5 POF3(g) + 5 N2(g)", "electronic energy, and free energy at 200, 300 and 400 °C with each gas at 1 bar, in eV": {"rev-vdW-DF2": [-12.93, -15.99, -16.56, -17.13], "r²SCAN+rVV10": [-14.18, -17.24, -17.81, -18.38], "optB88-vdW": [-13.31, -16.38, -16.94, -17.51], "RPBE": [-13.24, -16.3, -16.87, -17.44]}, "agreement": "The functionals agree on the sign at 300 °C, where they differ by up to 1.25 eV, or 7% of its mean size.", "by_other_methods": {"about": "Enthalpy at 298 K, partly from measurement. The gases and the solid's free atoms are in each method, in Gaussians, with rev-vdW-DF2's vibrations. The atoms condense by their elements' measured enthalpies of sublimation (CRC Handbook, 2000), and a compound forms from its elements in rev-vdW-DF2. It has no spin–orbit coupling, whose lowering of a heavy atom would put deposition further downhill. No rate or simulation uses it. Against the tabulated enthalpies of 12 reductions of gaseous halides and oxides by H₂, the mean absolute error was 0.46 eV (20% of the mean size) in ωB97M-V, 0.55 (23%) in ωB97M(2) and 0.35 (15%) in CCSD(T). So ωB97M-V missed our pass mark (0.5 eV and 15%). On the 26 reactions by which the slabs' methods were checked, the mean absolute error was 0.72 eV (21% of the mean size) in ωB97M-V, 0.85 (25%) in ωB97M(2) and 0.32 (9.4%) in CCSD(T). On the 3 that burn ligands, the mean absolute error was 1.68 eV (2.7% of the mean size) in ωB97M-V, 1.68 (2.7%) in ωB97M(2) and 0.32 (2.1%) in CCSD(T) (on the 1 that gave a value). No scored case had Rh or Ir.", "enthalpy_at_25_°C_eV": {"CCSD(T)": -17.57, "ωB97M-V": -17.02, "ωB97M(2)": -16.38}}}, "doses": [{"dose": "Ru(PF3)5", "sum": "Ru(PF3)5(g) + 5 O* → Ru(s) + 5 POF3(g)", "steps": [{"step": "Ru(PF3)5(g) → Ru(PF3)5*", "rev-vdW-DF2": [-0.51, 0.0, 3.5, 2.9, 2.4], "r²SCAN+rVV10": [-0.79, 0.0, 3.5, 3.5, 3.5], "optB88-vdW": [-0.74, 0.0, 3.5, 3.5, 3.5], "RPBE": [0.42, 0.42, -6.3, -5.2, -4.5]}, {"step": "Ru(PF3)5* → Ru(PF3)4* + PF3*", "rev-vdW-DF2": [-2.85, 0.44, 6.7, 7.5, 8.1], "r²SCAN+rVV10": [-3.44, 0.15, 9.8, 10.0, 10.2], "optB88-vdW": [-2.67, 0.4, 7.1, 7.8, 8.3], "RPBE": [-1.14, 1.64, -6.1, -3.1, -1.0], "bonds_at_the_saddle": "Ru–P 2.33 Å", "log10_prefactor": 11.4}, {"step": "Ru(PF3)4* → Ru(PF3)3* + PF3*", "rev-vdW-DF2": [-1.27, 0.03, 11.9, 11.9, 11.9], "r²SCAN+rVV10": [-1.18, 0.01, 12.0, 12.1, 12.1], "optB88-vdW": [-1.29, 0.05, 11.7, 11.7, 11.8], "RPBE": [-1.86, 0.07, 11.4, 11.5, 11.6], "bonds_at_the_saddle": "Ru–P 2.37 Å", "log10_prefactor": 12.2}, {"step": "Ru(PF3)3* → Ru(PF3)2* + PF3*", "rev-vdW-DF2": [-0.15, 0.42, 8.2, 8.9, 9.5], "r²SCAN+rVV10": [-0.29, 0.38, 8.6, 9.3, 9.8], "optB88-vdW": [-0.1, 0.4, 8.3, 9.0, 9.6], "RPBE": [0.03, 0.57, 6.5, 7.5, 8.3], "bonds_at_the_saddle": "Ru–P 3.30 Å", "log10_prefactor": 12.6}, {"step": "Ru(PF3)2* → Ru(PF3)* + PF3*", "rev-vdW-DF2": [-0.6, 8.4, 9.1, 9.6], "r²SCAN+rVV10": [-0.61, 0.47, 7.4, 8.3, 8.9], "optB88-vdW": [-0.58, 0.35, 8.8, 9.4, 9.9], "RPBE": [-0.52, 0.31, 9.1, 9.7, 10.1], "bonds_at_the_saddle": "Ru–P 3.33 Å", "log10_prefactor": 12.5}, {"step": "Ru(PF3)* → Ru* + PF3*", "rev-vdW-DF2": [-0.04, 0.44, 8.1, 8.9, 9.5], "r²SCAN+rVV10": [0.0, 0.52, 7.3, 8.3, 8.9], "optB88-vdW": [-0.04, 0.46, 7.9, 8.8, 9.4], "RPBE": [-0.13, 0.47, 7.9, 8.7, 9.3], "bonds_at_the_saddle": "Ru–F 3.34 Å", "log10_prefactor": 12.8}, {"step": "PF3* + O* → POF3*", "times": "5", "rev-vdW-DF2": [1.16, 1.16, 0.2, 2.4, 3.9], "r²SCAN+rVV10": [1.25, 1.28, -1.0, 1.4, 3.1], "optB88-vdW": [1.15, 1.15, 0.4, 2.5, 4.0], "RPBE": [1.19, 1.2, -0.1, 2.1, 3.7], "bonds_at_the_saddle": "O–P 1.96 Å", "log10_prefactor": 12.6}, {"step": "POF3* → POF3(g)", "times": "5", "rev-vdW-DF2": [0.94, 0.94, 6.8, 8.4, 9.5], "r²SCAN+rVV10": [1.06, 1.06, 5.5, 7.4, 8.6], "optB88-vdW": [0.96, 0.96, 6.6, 8.3, 9.4], "RPBE": [-0.01, 0.0, 13.0, 13.1, 13.1], "log10_prefactor": 16.7}, {"step": "Ru* → Ru(s)", "reaction_energy_eV": {"rev-vdW-DF2": -1.34, "r²SCAN+rVV10": -1.37, "optB88-vdW": -1.26, "RPBE": -1.24}}]}, {"dose": "N2O", "sum": "5 N2O(g) → 5 N2(g) + 5 O*", "steps": [{"step": "N2O(g) → N2O*", "times": "5", "rev-vdW-DF2": [-1.25, 0.0, 5.1, 5.0, 5.0], "r²SCAN+rVV10": [-1.47, 0.0, 5.1, 5.0, 5.0], "optB88-vdW": [-1.22, 0.0, 5.1, 5.0, 5.0], "RPBE": [-0.2, 0.0, 3.6, 3.3, 3.1]}, {"step": "N2O* → N2* + O*", "times": "5", "rev-vdW-DF2": [-2.83, 0.04, 12.1, 12.2, 12.2], "r²SCAN+rVV10": [-2.99, 0.02, 12.3, 12.3, 12.4], "optB88-vdW": [-2.95, 0.04, 12.1, 12.2, 12.2], "RPBE": [-3.04, 0.08, 11.7, 11.9, 12.0], "bonds_at_the_saddle": "N–O 1.43 Å", "log10_prefactor": 12.6}, {"step": "N2* → N2(g)", "times": "5", "rev-vdW-DF2": [0.74, 0.74, 8.0, 9.2, 10.1], "r²SCAN+rVV10": [0.84, 0.84, 7.0, 8.4, 9.3], "optB88-vdW": [0.73, 0.73, 8.1, 9.3, 10.2], "RPBE": [0.31, 0.31, 12.6, 13.0, 13.1], "log10_prefactor": 15.8}]}]}, "competing_reactions": {"fastest_steps_of_each_reactant_and_ligand": {"Ru(PF3)5*": [{"step": "Ru(PF3)5* → Ru(PF3)5(g)", "rev-vdW-DF2": [0.51, 0.51, 13.0, 13.1, 13.1], "r²SCAN+rVV10": [0.79, 0.79, 10.0, 11.2, 12.1], "optB88-vdW": [0.74, 0.74, 10.5, 11.6, 12.4], "RPBE": [-0.42, 0.0, 13.0, 13.1, 13.1], "log10_prefactor": 17.5}, {"step": "Ru(PF3)5* → Ru(PF3)4* + PF3*", "values": "as above"}], "N2O*": [{"step": "N2O* → NO* + N*", "rev-vdW-DF2": [-2.16, 0.07, 12.2, 12.3, 12.4], "r²SCAN+rVV10": [-2.24, 0.1, 11.9, 12.1, 12.2], "optB88-vdW": [-2.15, 0.07, 12.2, 12.4, 12.4], "RPBE": [-2.19, 0.05, 12.4, 12.5, 12.5], "bonds_at_the_saddle": "N–N 1.62 Å", "log10_prefactor": 12.9}, {"step": "N2O* → N2* + O*", "values": "as above"}, {"step": "N2O* → N2O(g)", "rev-vdW-DF2": [1.25, 1.25, 3.3, 5.6, 7.2], "r²SCAN+rVV10": [1.47, 1.47, 1.0, 3.7, 5.6], "optB88-vdW": [1.22, 1.22, 3.7, 5.9, 7.5], "RPBE": [0.2, 0.2, 13.0, 13.1, 13.1], "log10_prefactor": 16.6}], "PF3*": [{"step": "PF3* → PF2* + F*", "rev-vdW-DF2": [-0.05, 0.91, 3.2, 4.9, 6.1], "r²SCAN+rVV10": [-0.09, 0.92, 3.1, 4.8, 5.9], "optB88-vdW": [-0.01, 0.94, 2.9, 4.6, 5.8], "RPBE": [0.13, 1.07, 1.5, 3.5, 4.9], "bonds_at_the_saddle": "F–P 2.11 Å", "log10_prefactor": 12.9}, {"step": "PF3* → PF3(g)", "rev-vdW-DF2": [1.81, 1.81, -1.8, 1.3, 3.5], "r²SCAN+rVV10": [2.24, 2.24, -6.4, -2.5, 0.3], "optB88-vdW": [1.8, 1.8, -1.7, 1.5, 3.6], "RPBE": [1.21, 1.21, 4.6, 6.6, 8.0], "log10_prefactor": 17.2}]}, "the_precursor_alone": {"about": "One dose and purge of the precursor on the clean face at 400 °C, in rev-vdW-DF2's simulation.", "gases_given_off_less_taken_up_per_nm2": {"Ru(PF3)5(g)": -0.051}, "left_on_each_nm2": {"F*": 0.75, "P*": 0.24}, "one_of_its_routes": "Ru(PF3)5(g) → Ru(s) + 15 F* + 5 P*", "steps": [{"step": "Ru(PF3)5(g) → Ru(PF3)5*", "values": "as above"}, {"step": "Ru(PF3)5* → Ru(PF3)4* + PF3*", "values": "as above"}, {"step": "Ru(PF3)4* → Ru(PF3)3* + PF3*", "values": "as above"}, {"step": "Ru(PF3)3* → Ru(PF3)2* + PF3*", "values": "as above"}, {"step": "Ru(PF3)2* → Ru(PF3)* + PF3*", "values": "as above"}, {"step": "Ru(PF3)* → Ru* + PF3*", "values": "as above"}, {"step": "PF3* → PF2* + F*", "times": "5", "values": "as above"}, {"step": "PF2* → PF* + F*", "times": "5", "rev-vdW-DF2": [-0.2, 0.62, 6.5, 7.6, 8.4], "r²SCAN+rVV10": [-0.28, 0.7, 5.6, 6.9, 7.8], "optB88-vdW": [-0.19, 0.62, 6.5, 7.7, 8.5], "RPBE": [-0.06, 0.73, 5.4, 6.7, 7.6], "bonds_at_the_saddle": "P–F 2.14 Å", "log10_prefactor": 13.1}, {"step": "PF* → F* + P*", "times": "5", "rev-vdW-DF2": [0.04, 0.87, 4.0, 5.6, 6.7], "r²SCAN+rVV10": [-0.04, 0.96, 3.0, 4.8, 6.0], "optB88-vdW": [-0.01, 0.82, 4.6, 6.1, 7.1], "RPBE": [0.21, 0.98, 2.9, 4.7, 5.9], "bonds_at_the_saddle": "F–P 2.16 Å", "log10_prefactor": 13.3}, {"step": "Ru* → Ru(s)", "values": "as above"}]}, "by_thermodynamics": {"about": "Each reactant's most favourable overall reaction by itself or with the film, whatever its rate, among the calculated solids and this network's gases, by rev-vdW-DF2's free energy at 300 °C.", "Ru(PF3)5": {"reaction": "Ru(PF3)5(g) → Ru(s) + 5 PF3(g)", "electronic energy, and free energy at 200, 300 and 400 °C with each gas at 1 bar, in eV": {"rev-vdW-DF2": [2.3, -1.19, -1.85, -2.49], "r²SCAN+rVV10": [3.52, 0.03, -0.62, -1.26], "optB88-vdW": [2.31, -1.18, -1.83, -2.47], "RPBE": [1.59, -1.9, -2.55, -3.19]}, "agreement": "The functionals agree on the sign at 300 °C, where they differ by up to 1.93 eV, or 113% of its mean size."}, "N2O": {"reaction": "1/2 Ru(s) + N2O(g) → 1/2 RuO2(s) + N2(g)", "electronic energy, and free energy at 200, 300 and 400 °C with each gas at 1 bar, in eV": {"rev-vdW-DF2": [-2.04, -1.99, -1.97, -1.95], "r²SCAN+rVV10": [-2.28, -2.23, -2.21, -2.2], "optB88-vdW": [-2.26, -2.21, -2.19, -2.17], "RPBE": [-1.65, -1.6, -1.58, -1.56]}, "agreement": "The functionals agree on the sign at 300 °C, where they differ by up to 0.63 eV, or 32% of its mean size."}}, "decomposition_in_the_gas": {"method": "Single points in Gaussian bases in our DFT code, on PBE0-D3(BJ) structures, for the single steps that a search with the learned potential OrbMol-v2 found likeliest. Saddles have transition-state theory's rates, and bonds that break without one a ceiling, from rejoining at every collision. The rates are for 10 Pa of the vapour in 100 Pa of N2, and are forward ones alone, so less is lost where the products rejoin. Surfaces, chains and routes of several steps aren't counted, and can be far faster. Against 5 measured rates of silanes' and aluminium alkyls' eliminations at high pressure, the rates were off by a mean factor of 18.1 in ωB97M-V, 19.8 in PBE0-D3(BJ) and 86.0 in r²SCAN-D4. As free-energy barriers, in ωB97M-V, 8 differences between them of over 0.2 eV (0.68 on average) were 29% off, and 100% had the right sign. So ωB97M-V missed our pass mark (tenfold, with differences under 50% off and 85% right in sign). No transition metal's rate was checked, nor the slowing at low pressure. These rates aren't in the simulation.", "Ru(PF3)5": {"fastest_at_400_°C": "Ru(PF3)5 → Ru(PF3)4 + PF3", "log10 of a ceiling on the calculated channels' forward rate per second at 200, 300 and 400 °C": {"ωB97M-V": [0.1, 3.6, 5.9], "PBE0-D3(BJ)": [-0.6, 3.0, 5.4], "r²SCAN-D4": [-0.4, 3.1, 5.6], "ωB97M(2)": [-1.1, 2.5, 5.1], "CCSD(T)": [0.0, 3.5, 5.9]}}, "N2O": {"fastest_at_400_°C": "N2O → N2 + O", "doubts": ["Some of these results are doubtful; see the notes after them."], "log10 of a ceiling on the calculated channels' forward rate per second at 200, 300 and 400 °C": {"ωB97M-V": [-8.2, -5.2, -3.2], "PBE0-D3(BJ)": [-12.3, -8.5, -5.9], "r²SCAN-D4": [-14.2, -10.2, -7.3], "ωB97M(2)": [-8.5, -5.5, -3.4], "CCSD(T)": [-7.4, -4.6, -2.6]}, "notes_on_the_results": {"doubts": ["The fastest channel, N2O → N2 + O, needs a change of spin, so its real rate may be lower by many powers of ten."]}}}}, "simulated_growth": {"about": "Simulated every 25 °C. Growth is the metal's atoms a nm² in the last cycle, and counts from 0.15. It's unlimited, as in chemical vapour deposition, if it's over 30 or if a dose of the precursor by itself still deposits over a quarter as much after 200 to 1,900 s of it, on the shared steps, which lack any traps or routes that this cycle's add. That deposit may then still be changing, by tenfold or more. What one reactant deposits otherwise is named at about that share, and etching is a net loss of the metal. Such rates assume an endless supply of gas. Self-limited growth needn't be saturated, since the cycle may clear the residues that stop a reactant by itself. A window is where growth is self-limited, the metal's share of the deposit is within 9 at.% of the film's, the precursor doesn't go on depositing with its residues, and no foreign solid is named. One is named only if it's favoured at the end of every dose (in unlimited growth, of the precursor's), among the elements and the incomplete set of compounds, nearly all binary, that were calculated. The face also has to hold over one atom a nm² of each of its foreign elements, even if only in whole ligands, so a solid may be favoured within a window too. Of several, the one that gains most for each of its atoms is named, though another may be more stable. All four functionals put every checked deposition from a halide, a carbonyl or RuO4 too far uphill, by about half of its enthalpy's mean size, so a lack of growth, or etching, may be false even where they agree.", "rev-vdW-DF2": {"outcomes": {"50 to 75 °C": "no growth of Ru", "100 to 475 °C": "no growth of Ru, with solid RuO2 favoured", "500 to 650 °C": "etching"}, "°C": [100, 150, 200, 250, 300, 350, 400], "Ru in a cycle": [0, 0, 0, 0.0083, 0.016, 0.031, 0.043], "Ru from the precursor alone": [0, 0, 0, 0, 0, 0, 0.0098], "at_400_°C_where_the_cycles_give_no_growth": {"left_on_each_nm2": {"O*": 14, "F*": 0.24, "PO*": 0.078}, "most_limiting_step": "Ru(PF3)5* → Ru(PF3)4* + PF3*, in the dose and purge of Ru(PF3)5. Its barrier on the bare face is 0.44 eV. Made ten times faster both ways, it raises the growth a few cycles later from 0.043 to 0.2, the most of 9 tried that pile up no residue. Over the last 20 of 200 more cycles the mean growth is 0.2 with that haste, and 0.043 without."}}, "r²SCAN+rVV10": {"outcomes": {"50 to 225 °C": "no growth of Ru, with solid RuO2 favoured", "250 °C": "no growth of Ru", "275 to 575 °C": "self-limited growth", "600 to 650 °C": "unlimited growth"}, "°C": [100, 150, 200, 250, 300, 350, 400], "Ru in a cycle": [0, 0, 0.015, 0.068, 0.33, 1.1, 2.1], "Ru from the precursor alone": [0, 0, 0, 0, 0.005, 0.017, 0.05], "at_250_°C_where_the_cycles_give_no_growth": {"left_on_each_nm2": {"O*": 14, "F*": 3.2, "PF2O*": 2.2, "PFO*": 0.33}, "most_limiting_step": "POF3* → POF3(g), in the dose and purge of Ru(PF3)5. Its barrier on the bare face is 1.06 eV. Made ten times faster both ways, it raises the growth a few cycles later from 0.068 to 0.19, the most of 9 tried that pile up no residue. Over the last 20 of 200 more cycles the mean growth is 0.19 with that haste, and 0.068 without."}}, "optB88-vdW": {"outcomes": {"50 to 225 °C": "no growth of Ru, with solid RuO2 favoured", "250 to 425 °C": "self-limited growth", "450 to 550 °C": "unlimited growth", "575 °C": "no growth of Ru", "600 to 650 °C": "etching"}, "°C": [100, 150, 200, 250, 300, 350, 400], "Ru in a cycle": [0, 0, 0.028, 0.17, 0.47, 0.86, 1.2], "Ru from the precursor alone": [0, 0, 0, 0.0085, 0.038, 0.11, 0.23], "at_225_°C_where_the_cycles_give_no_growth": {"left_on_each_nm2": {"O*": 12, "F*": 2.6, "PF2O*": 1.3, "N*": 0.89}, "most_limiting_step": "POF3* → POF3(g), in the dose and purge of N2O. Its barrier on the bare face is 0.96 eV. Made ten times faster both ways, it raises the growth a few cycles later from 0.081 to 0.23, the most of 9 tried that pile up no residue. Over the last 20 of 200 more cycles the mean growth is 0.23 with that haste, and 0.081 without."}}, "RPBE": {"outcomes": {"50 to 500 °C": "no growth of Ru", "525 to 650 °C": "etching"}, "°C": [100, 150, 200, 250, 300, 350, 400], "Ru in a cycle": [0, 0, 0, 0, 0, 0, -0.013], "Ru from the precursor alone": [0, 0, 0, 0, 0, 0, 0], "at_400_°C_where_the_cycles_give_no_growth": {"left_on_each_nm2": {"O*": 8.9}}}, "rev-vdW-DF2, if every adsorbate crowds every other": {"50 to 475 °C": "no growth of Ru, with solid RuO2 favoured", "500 °C": "etching, with solid RuO2 favoured", "525 to 650 °C": "etching"}}, "one_simulated_cycle": {"about": "Cycle 8 of rev-vdW-DF2's simulation at 400 °C, on each nm². Only the largest amounts are given.", "doses": [{"dose": "Ru(PF3)5", "gases_given_off_less_taken_up": {"POF3(g)": 0.17, "Ru(PF3)5(g)": -0.043}, "left_after_its_purge": {"O*": 14, "F*": 0.37, "PO*": 0.12}}, {"dose": "N2O", "gases_given_off_less_taken_up": {"N2O(g)": -0.22, "N2(g)": 0.22, "POF3(g)": 0.044}, "left_after_its_purge": {"O*": 14, "F*": 0.24, "PO*": 0.078}}]}, "simulated_window_up_to_400_°C": {"rev-vdW-DF2": "none", "r²SCAN+rVV10": "275 to 400 °C", "optB88-vdW": "250 to 400 °C", "RPBE": "none", "agreement": "The functionals disagree on whether there is one.", "rev-vdW-DF2, if every adsorbate crowds every other": "none"}}